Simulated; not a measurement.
{"formula": "Sc3GaAl2", "space_group": "P4/mmm", "property": "Bader charges", "method": {"name": "r²SCAN, with Bader's analysis of the density", "program": "our DFT code", "known_error": "In our tests on over 100 crystals, our DFT code's and VASP's mean charges of an element differed by 0.01 e in the median, and by about 0.3 e at most, in perchlorates, where our DFT code's match a calculation with all the electrons."}, "notes": ["Sites are numbered by element in the order of the structure's list, and are given only where an element's atoms differ by 0.05 e or more.", "A Bader charge is not an oxidation state: in a salt it's usually smaller, and in an alloy it also counts how the atoms share the space.", "Our own script averages the atoms' charges, and gives any maximum of the density on a bond between two like atoms of a non-metal or metalloid to those atoms.", "Electrons between the atoms, as in an electride, count as an atom's unless the density has a maximum there."], "structure": {"cell": {"a": 3.357, "c": 10.093}, "sites": [["Sc", "1a", 0, 0, 0], ["Sc", "2g", 0, 0, 0.3371], ["Ga", "1d", 0.5, 0.5, 0.5], ["Al", "2h", 0.5, 0.5, 0.1671]], "relaxed_in": "r²SCAN", "starting_structure": "a calculated one from the Alexandria database"}, "values": {"mean_charges_e": {"Sc": 1.31, "Ga": -1.42, "Al": -1.25}, "charges_of_unlike_sites_e": {"Sc1": 1.27, "Sc2": 1.32}, "mean_basin_volumes_Å3": {"Sc": 12.5, "Ga": 25.2, "Al": 25.5}}, "ground_state": {"method": "r²SCAN", "program": "our DFT code", "energy_above_hull_meV_per_atom": 39, "magnetic_order": "none"}, "run_times": {"this_property": ["Our DFT code, r²SCAN single point with Bader charges (6 atoms, 768 k-points): 7 s on 4 vCPUs (AMD EPYC)."]}}